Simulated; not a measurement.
{"formula": "La5BiTe4", "space_group": "I4/mmm", "property": "phonon-limited electrical resistivity", "method": {"name": "Harmonic phonons and their coupling to the electrons by linear response in PBEsol, with spin–orbit coupling, and then the Boltzmann equation, whose result our own script scales to the converged plasma energy", "program": "dft", "known_error": "In our tests on 16 heavy metals it gave 0.6 to 1.3 times the measured resistivities, and typically 0.85 times."}, "notes": ["The mesh of phonons stands for a supercell 14 Å wide. The electrons' smearing of 0.4 eV, with which the phonons were calculated, can hide a weak charge-density wave. For the sums over the Fermi surface, the phonons and their coupling were interpolated onto a much denser mesh.", "The resistivity that is given without an axis is the inverse of the conductivity's mean over directions, the mean free path is a mean too, and the plasma energy a root mean square.", "In our tests on 19 superconductors, which were without spin–orbit coupling, λ in PBEsol missed the value inferred from experiment by a factor of 1.4 on average.", "It's in PBEsol since we don't run r²SCAN's linear response with spin–orbit coupling."], "caution": "Some of these results are doubtful; see the notes after them.", "structure": {"cell": {"a": 4.59, "c": 32.511}, "sites": [["La", "2a", 0, 0, 0], ["La", "4e", 0, 0, 0.2006], ["La", "4e", 0, 0, 0.3998], ["Bi", "2b", 0, 0, 0.5], ["Te", "4e", 0, 0, 0.1005], ["Te", "4e", 0, 0, 0.3]], "relaxed_in": "r²SCAN+rVV10", "starting_structure": "a calculated one from the Alexandria database"}, "values": {"resistivity_300K_microohm_cm": 27, "resistivity_by_axis_300K_microohm_cm": {"a": 26, "c": 31}, "resistivity_rise_300K_percent_per_K": 0.34, "resistivity_77K_microohm_cm": 5.7, "resistivity_of_8nm_wire_along_best_of_three_axes_300K_microohm_cm": 43, "current_weighted_mean_free_path_300K_nm": 6.9, "drude_lifetime_300K_fs": 11, "electronic_thermal_conductivity_by_wiedemann_franz_300K_W_per_m_K": 27, "plasma_energy_eV": 4.1, "plasma_energy_by_axis_eV": {"a": 4.3, "c": 3.8}, "root_mean_square_fermi_speed_1e6_m_per_s": 0.6, "states_of_both_spins_at_fermi_level_per_eV_per_atom": 0.59, "electron_phonon_coupling_lambda": 0.32, "transport_electron_phonon_coupling": 0.39, "phonon_energy_below_which_half_of_the_transport_coupling_lies_meV": 10, "phonon_energy_below_which_half_of_the_resistivity_at_77K_lies_meV": 9.6}, "ground_state": {"method": "r²SCAN+rVV10", "program": "dft", "energy_above_hull_meV_per_atom": 3, "magnetic_order": "none"}, "notes_on_the_results": {"notes": ["The values aren't for the structure given, but for the one to which it relaxes again in PBEsol without dispersion forces or spin–orbit coupling, where its volume is 3.2% smaller.", "In μΩ cm, the resistivity is 1207 times the transport coupling, λ_tr, over the square of the plasma energy in eV, times 0.99 for how fully 300 K excites the phonons, and times 0.99 for the rest: the current favours the states that scatter least, and the bands change within kT of the Fermi level. The rise with temperature and the value at 77 K are by Ziman's formula, which at 77 K lay 10 to 80% above the full Boltzmann equation in our tests.", "The wire is a square one along a, the best of three directions at right angles, whose walls scatter every electron diffusely. Wires in other directions may differ: in our two tests on cubic metals, they gave up to 7% more in NiAl, and about twice as much in ReO₃.", "The mean free path isn't scaled to the converged plasma energy, and its convergence with the mesh for the Fermi surface wasn't checked. With an eighth of the points on the mesh for the Fermi surface, the resistivity comes out 2% lower, and changes by up to 2% along single directions, and the wire's differs by 1%. The full mesh's density of states is within 3% of the converged one. The phonons' own mesh wasn't refined. The phonons were calculated directly at none of the wavevectors that would double the primitive cell, so an instability there could be missed."]}, "run_times": {"this_property": ["PBEsol single point, 2 runs (10 atoms): 9 s (25 k-points) and 15 s (256 k-points) on 4 vCPUs.", "PBEsol relaxation (10 atoms, 128 k-points, 5 steps): 38 s on 4 vCPUs (Intel Xeon).", "PBEsol+SOC DFPT electron–phonon coupling with its ground state, Boltzmann resistivity and Eliashberg equations (10 atoms, 72 k-points, 9-point q-mesh, 1,944-point fine k- and q-mesh): 1.9 h on 60 vCPUs (Intel Xeon).", "Together these used 113 vCPU-hours."]}}